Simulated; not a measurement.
{"formula": "Sr4BiAsO", "space_group": "I4mm", "property": "dielectric response", "method": {"name": "r²SCAN perturbation theory for the field, and r²SCAN+rVV10 finite displacements for the vibrations, at 0 K", "program": "dft", "known_error": "In our tests against measurements, in r²SCAN, electronic permittivities of main-group and closed-shell compounds were typically 4% too high (65 crystals), and static ones under 20 were 4% off (85, mostly measured at room temperature)."}, "notes": ["In our tests on crystals that have gaps under 1.5 eV and no Pb or Bi, the electronic permittivity was up to 40% off.", "The indices and the reflectance, at normal incidence, hold well below the gap and above the vibrations, and the polarisability is by Clausius and Mossotti's relation. A single permittivity is a mean over directions, and the single index and the reflectance follow from the mean electronic permittivity. The principal indices are listed lowest first, and the birefringence is their spread.", "Tensors have x along a and y in the plane of a and b, and a Born tensor is that of the atom at its site's listed position, with a row for each direction of the field. An element's sites are numbered in the structure's order.", "The listed frequencies are harmonic, at Γ and transverse, with each degenerate set given once. Stability away from Γ wasn't calculated.", "The static permittivity is for a cell that keeps its shape, so it leaves out any part from a piezoelectric strain.", "The remaining notes are on the crystal's structure and ground state.", "Without spin–orbit coupling, the gap in r²SCAN+rVV10 of a compound of Pb, Bi or Po can be far wider than the real one, as it is in PbTe and Bi₂Te₃.", "With spin–orbit coupling a gap in r²SCAN+rVV10 is usually too narrow, so it needn't be nearer the real one than the gap without."], "caution": "Some of these results are doubtful; see the notes after them.", "structure": {"cell": {"a": 4.888, "c": 17.271}, "sites": [["Sr", "2a", 0, 0, 0], ["Sr", "2a", 0, 0, 0.3514], ["Sr", "4b", 0, 0.5, 0.1586], ["Bi", "2a", 0, 0, 0.8036], ["As", "2a", 0, 0, 0.5315], ["O", "2a", 0, 0, 0.143]], "relaxed_in": "r²SCAN+rVV10", "starting_structure": "a calculated one, made by putting other elements into a structure from the Materials Project or the Crystallography Open Database and relaxing it with the learned potential PET-OMat"}, "values": {"static_permittivity": 18.5, "electronic_permittivity": 7.35, "ionic_permittivity": 11.1, "refractive_index": 2.71, "principal_refractive_indices": [2.653, 2.739, 2.739], "birefringence": 0.086, "reflectance_below_the_gap": 0.213, "electronic_polarisability_Å3_per_formula_unit": 33.4, "static_permittivity_tensor": [[20.7, 0, 0], [0, 20.7, 0], [0, 0, 14.0]], "electronic_permittivity_tensor": [[7.5, 0, 0], [0, 7.5, 0], [0, 0, 7.04]], "born_charges_e": [{"site": "Sr1", "mean": 2.42, "tensor": [[2.38, 0, 0], [0, 2.38, 0], [0, 0, 2.48]]}, {"site": "Sr2", "mean": 2.21, "tensor": [[2.35, 0, 0], [0, 2.35, 0], [0, 0, 1.92]]}, {"site": "Sr3", "mean": 2.31, "tensor": [[2.61, 0, 0], [0, 2.06, 0], [0, 0, 2.27]]}, {"site": "Bi", "mean": -2.89, "tensor": [[-2.98, 0, 0], [0, -2.98, 0], [0, 0, -2.7]]}, {"site": "As", "mean": -3.25, "tensor": [[-3.14, 0, 0], [0, -3.14, 0], [0, 0, -3.47]]}, {"site": "O", "mean": -3.11, "tensor": [[-3.29, 0, 0], [0, -3.29, 0], [0, 0, -2.76]]}], "infrared_active_frequencies_cm-1": [63, 73, 95, 95, 106, 107, 149, 161, 170, 289, 320], "permittivity_that_each_adds": [1.27, 2.68, 0.7, 0.06, 3.43, 0.12, 0.86, 0.31, 0.14, 0.49, 1.06], "other_optical_frequencies_cm-1": [87], "highest_polar_longitudinal_frequency_cm-1": 356}, "ground_state": {"method": "r²SCAN+rVV10", "program": "dft", "energy_above_hull_meV_per_atom": 0, "magnetic_order": "none"}, "notes_on_the_results": {"notes": ["The least direct gap is only 1.46 eV in r²SCAN+rVV10, whose gaps are usually too narrow, and spin–orbit coupling is left out, so the electronic permittivity and the figures that follow from it may be far off.", "Of the 11.1 that the ions add to the mean permittivity, 3.43 comes from the vibration at 106 cm⁻¹ (kinetic energy 52% As and 45% Sr), 2.68 from that at 73 cm⁻¹ (78% Sr and 21% As) and 1.27 from that at 63 cm⁻¹ (49% Bi and 44% Sr). The polar vibrations' mean frequency, weighted by what each adds and taken over inverse squares, is 93 cm⁻¹.", "The lowest optical vibration's kinetic energy is 49% Bi and 44% Sr, and the highest one's 90% O."]}, "run_times": {"this_property": ["r²SCAN+rVV10 finite-difference Γ-point phonons with their ground state (7 atoms, 147 k-points): 1.7 min on 16 vCPUs (Intel Xeon).", "r²SCAN DFPT permittivity and Born charges with their ground state (7 atoms, 147 k-points, 1,176-point k-mesh for the density and further k-points of its own for the field's response): 57 s on 16 vCPUs (AMD EPYC).", "Together these used 42 vCPU-minutes."]}}